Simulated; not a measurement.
{"property": "migration barrier of a dopant or an impurity", "host": "BN", "host_structure": "zinc-blende", "guest": "F", "defect": "interstitial F", "charge": 1, "unpaired_electrons": 0, "choice_of_charge": "A rough first look in r²SCAN tried the charges +1 and −1. This one was taken as the lowest of those over part of the gap. It needn't be the stable one at a given Fermi level.", "definition": "The highest point of the lowest path that was found on which the guest can travel without end in at least one direction, counted from the defect's lowest form (a form is a relaxed local minimum), at a fixed charge and spin. As for diffusion in equilibrium, the path needn't pass through that form, though a guest that starts there has to get out of it first. The guest may take a host atom's site while that atom stays beside it (within 3.3 Å for the lowest form, unless the path has a lower one, and about 4.7 Å on the way, or 0.3 Å more in the larger cell). It leaves out the energy to form the defect, and any trapping at others.", "method": "Plane-wave PAW DFT in our DFT code, on the host's r²SCAN lattice, with the supercell fixed and all atoms free. Forms were relaxed from many starts and joined by climbing-image elastic bands, in r²SCAN at 420 eV, in 128 sites with one mean-value k-point. The search then went on from its low forms and hops in 432 sites with the Γ point. In all it took 69 relaxations and 60 bands in r²SCAN. r²SCAN's barrier is from single points on the deciding structures, at 520 eV with one mean-value k-point. HSE06's adds to each of those the change from r²SCAN to HSE06 in the 128-site cell, where both relaxed the forms and the bands. HSE06 had no search of its own. The barrier has no spin polarisation. Single points at 420 eV, with the searches' k-points, then tested the lowest form and the highest saddle against r²SCAN's triplet and, if that lay under 2.5 eV above, against a start with opposite spins. Warnings about magnetism can come from those. A charged cell has a uniform background, and no correction, which would nearly cancel in a barrier. There is no zero-point, thermal, spin–orbit or added dispersion term.", "known_errors": "Against measured barriers of interstitials, r²SCAN missed 13 in covalent semiconductors, mostly silicon, by 0.11 eV on average (at worst 0.75 too low); 5 of H, Li and He in TiO₂, SnO₂ and In₂O₃ by 0.42 eV on average (at worst 1.15 too low); and 10 loosely measured ones, most in nitrides, by 0.43 eV on average (at worst 1.15 too low). HSE06 did about as well. None was of a halogen or in HfO₂, ZrO₂ or Al₂O₃, and a measured barrier can include trapping or be along a harder direction. The search can miss a lower form or path. A second one, with other random starts and twice the effort, moved 3 of 97 barriers by over 0.1 eV. VASP, on the same structures, came within 0.02 eV of 18 r²SCAN barriers of closed-shell defects in hosts with a gap, on average, and 0.11 at worst.", "doubts": ["Some of these results are doubtful; see the notes after them."], "migration_barrier_eV": {"r2SCAN": 1.57, "HSE06": 2.12}, "r2SCAN_barrier_is_for_travel": "in all three dimensions", "directions": {"about": "These are r²SCAN's as relaxed, and those by extent count from form A. Directions and planes are in the conventional cell, and stand for their equivalents, which together may span more dimensions than one path does. All but the lowest had a lighter search, and so are upper bounds.", "r2SCAN_barriers_by_extent_of_travel_eV": {"in all three dimensions": 1.54}}, "path": {"about": "Structures and energies here are r²SCAN's as relaxed, before the final single points, and energies count from form A. A letter stands for all of a form's copies by symmetry, and a hop may be taken either way. Up to five of the lowest forms are listed, with those on the path. Other atoms than those named may lie well off their sites.", "forms": {"A": {"r2SCAN_energy_eV": 0.0, "is": "F 0.9 Å from a site of N. Nearest to the guest are 1 N at 1.37 Å, 1 B at 1.38 Å, 1 N at 1.91 Å and 2 B at 2.03 to 2.04 Å."}}, "hops": [{"hop": 1, "between": ["A", "A"], "largest_moves": "F by 0.8 Å and B by 0.8 Å", "r2SCAN_energies_along_it_eV": [0.0, 0.76, 1.54, 0.76, 0.0], "is_the_highest": true}, {"hop": 2, "between": ["A", "A"], "largest_moves": "F by 1.2 Å", "r2SCAN_energies_along_it_eV": [0.0, 0.34, 1.21, 0.28, 0.0]}], "a_sequence_of_hops_that_repeats": [1, 2], "at_the_highest_saddle": "Nearest to the guest are 1 B at 1.31 Å and 2 N at 1.70 Å."}, "r2SCAN_as_relaxed_by_sites_in_the_supercell_eV": {"128": 1.35, "432": 1.53, "128, for the larger cell's form and saddle": 1.16}, "structures": {"about": "The cells are the host's r²SCAN ones. The atoms are those within 4.5 Å of the guest, in Å from it, as r²SCAN relaxed them. The saddle needn't lie beside the lowest form.", "space_group": "F-43m (216)", "conventional_cell_ang": [[3.61, 0.0, 0.0], [0.0, 3.61, 0.0], [0.0, 0.0, 3.61]], "supercell_ang": [[0.0, 10.829, 10.829], [10.829, 0.0, 10.829], [10.829, 10.829, 0.0]], "lowest_form": ["F 0.00 0.00 0.00", "N -0.37 -0.93 -0.93", "B 1.10 0.58 0.59", "N -0.03 1.35 1.35", "B -1.14 0.25 -1.66", "B -1.14 -1.67 0.26", "N 1.77 1.26 -0.56", "N 1.77 -0.56 1.26", "N -1.90 1.17 -0.62", "N -1.90 -0.62 1.17", "B -0.98 2.13 0.32", "B -0.98 0.32 2.13", "B 0.81 -1.60 -1.60", "N -0.12 1.16 -2.40", "N -0.12 -2.41 1.17", "B 0.80 2.10 -1.48", "B 0.80 -1.49 2.11", "B -2.82 0.28 0.28", "N 1.69 -0.61 -2.40", "N 1.69 -2.40 -0.61", "B 2.62 0.30 -1.49", "B 2.62 -1.49 0.30", "N -0.10 3.00 -0.59", "N -0.10 -0.60 3.01", "B 0.84 2.20 2.21", "N -2.00 -0.64 -2.50", "N -2.00 -2.50 -0.63", "B 0.79 0.28 -3.32", "B 0.79 -3.32 0.29", "B 2.67 2.17 0.33", "B 2.67 0.32 2.17", "N -0.14 -2.47 -2.46", "B -2.88 -1.54 -1.54", "N 3.51 -0.60 -0.60", "N 1.73 3.05 1.23", "N 1.73 1.23 3.05", "N -1.91 3.00 1.20", "N -1.91 1.20 3.01", "B -2.82 2.10 -1.51", "B -2.82 -1.51 2.10", "N -3.73 -0.62 -0.62", "B -1.04 -1.54 -3.37", "B -1.04 -3.37 -1.53", "N 3.54 1.22 1.23", "B 0.81 3.92 0.31", "B 0.81 0.31 3.93", "B -1.02 2.10 -3.32", "B -1.02 -3.32 2.10", "N -3.71 1.19 1.19", "B -2.81 2.10 2.10", "N 1.69 2.99 -2.40", "N 1.69 -2.40 3.00", "N -0.12 -0.62 -4.22", "N -0.12 -4.22 -0.61", "N -1.91 3.00 -2.41", "N -1.91 -2.41 3.00", "B -1.01 3.91 -1.50", "B -1.01 -1.51 3.91", "N -0.10 3.05 3.06", "N 3.50 1.20 -2.40", "N 3.50 -2.40 1.20", "B -2.86 0.29 -3.36", "B -2.86 -3.36 0.29", "B 4.42 0.31 0.31", "B 2.61 -1.51 -3.32", "B 2.61 -3.32 -1.51"], "highest_saddle": ["F 0.00 0.00 0.00", "B 0.00 0.00 -1.31", "N -1.18 1.18 0.31", "N 1.18 -1.18 0.31", "B -0.06 1.89 1.08", "B 1.89 -0.06 1.08", "B -1.89 0.06 1.08", "B 0.06 -1.89 1.08", "N 0.93 0.93 -1.81", "N -0.93 -0.93 -1.81", "N 0.89 0.89 1.92", "N -0.89 -0.89 1.92", "B 1.80 1.80 -0.77", "B -1.80 -1.80 -0.77", "B -1.88 1.88 -0.80", "B 1.88 -1.88 -0.80", "B 0.00 0.00 2.83", "N 0.88 2.70 0.11", "N 2.70 0.88 0.11", "N -2.70 -0.88 0.11", "N -0.88 -2.70 0.11", "B -0.03 1.86 -2.67", "B 1.86 -0.03 -2.67", "B -1.86 0.03 -2.67", "B 0.03 -1.86 -2.67", "N -0.91 2.72 -1.71", "N 2.72 -0.91 -1.71", "N -2.72 0.91 -1.71", "N 0.91 -2.72 -1.71", "N -2.76 0.92 1.98", "N 0.92 -2.76 1.98", "N -0.92 2.76 1.98", "N 2.76 -0.92 1.98", "B -3.62 0.01 -0.79", "B -0.01 3.62 -0.79", "B 3.62 -0.01 -0.79", "B 0.01 -3.62 -0.79", "N -0.92 0.92 -3.53", "N 0.92 -0.92 -3.53", "B 1.80 1.80 2.83", "B -1.80 -1.80 2.83", "B -1.82 1.82 2.86", "B 1.82 -1.82 2.86", "N -2.76 2.76 0.12", "N 2.76 -2.76 0.12", "N 0.91 -0.91 3.73", "N -0.91 0.91 3.73", "B 1.80 3.61 1.02", "B 3.61 1.80 1.02", "B -3.61 -1.80 1.02", "B -1.80 -3.61 1.02", "N -2.69 -2.69 -1.69", "N 2.69 2.69 -1.69", "B -3.64 1.83 1.04", "B -1.83 3.64 1.04", "B 1.83 -3.64 1.04", "B 3.64 -1.83 1.04", "N 2.70 2.70 1.92", "N -2.70 -2.70 1.92", "B 0.00 0.00 -4.43"]}, "notes_on_the_results": {"doubts": ["r²SCAN's barrier changed by +0.38 eV from the smaller supercell to the larger, so it may not be converged in the cell's size."]}, "warnings_in_any_run_including_those_set_aside": {"cutoff_below_recommended": "The cutoff of 420 eV is below the recommended 500 eV.", "neb_end_point": "The last end point has a residual force of 0.258 eV/Å, so the barrier from this end point is underestimated.", "lost_moment": "An atom or the cell lost its initial magnetic moment.", "gap_may_close": "The band gap may be spurious or overestimated because this calculation uses exact exchange with too few k-points."}, "run_times": ["a first look at one charge, with several r²SCAN relaxations side by side, in our DFT code (129 atoms): 80 s on 16 vCPUs (AMD EPYC).", "a stretch of the search, which is many r²SCAN relaxations and elastic bands, in our DFT code, 2 runs (129 to 433 atoms): 1,226 to 2,807 s each on 16 vCPUs (AMD EPYC).", "r²SCAN single point, in our DFT code, 2 runs (129 atoms): 16 s each on 16 vCPUs (AMD EPYC).", "r²SCAN single point, at the higher cutoff and on the finer mesh, in our DFT code, 2 runs (433 atoms): 64 to 66 s each on 16 vCPUs (AMD EPYC).", "relaxations in r²SCAN and then in HSE06, in our DFT code (129 atoms): 61 s on 16 vCPUs (AMD EPYC).", "elastic bands in r²SCAN and then in HSE06, with their ends' relaxations, in our DFT code (129 atoms): 236 s on 16 vCPUs (AMD EPYC).", "HSE06 single point, in our DFT code (129 atoms): 35 s on 16 vCPUs (AMD EPYC).", "r²SCAN single points that test a closed shell against spin-polarised states, in our DFT code (433 atoms): 226 s on 16 vCPUs (AMD EPYC).", "r²SCAN and HSE06 single points that test a closed shell against spin-polarised states, in our DFT code, 2 runs (129 atoms): 152 to 162 s each on 16 vCPUs (AMD EPYC)."]}